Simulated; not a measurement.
{"formula": "Zn2TaN3", "space_group": "Cmc2_1", "property": "effective masses", "method": {"name": "r²SCAN without spin–orbit coupling or phonons, as the bare bands' conductivity masses, averaged over each edge's carriers at 300 K", "program": "The DFT code and BoltzTraP2 26.3.1", "known_error": "In our tests against HSE06 with spin–orbit coupling, r²SCAN's mean masses were 8% off for the electrons of 12 semiconductors and 13% off for the holes of nine, which were mostly too light."}, "notes": ["A carrier's mass is the harmonic mean over directions.", "The distance to the next band is the least at one k-point, among the states within 0.1 eV of the edge.", "Spin–orbit coupling on its heavy atoms can change the masses markedly.", "Coordinates of k are in the reciprocal axes of the conventional cell.", "The remaining notes are on the crystal's structure and ground state.", "The gap in r²SCAN is typically 20 to 30% too narrow, by our tests."], "structure": {"cell": {"a": 9.797, "b": 5.733, "c": 5.377}, "sites": [["Zn", "8b", 0.172, 0.1617, 0], ["Ta", "4a", 0, 0.3299, 0.4903], ["N", "4a", 0, 0.3462, 0.8588], ["N", "8b", 0.1596, 0.1699, 0.3776]], "relaxed_in": "r²SCAN", "starting_structure": "a calculated one from the Materials Project"}, "values": {"electron_mass_mₑ": 0.79, "electron_masses_by_direction_mₑ": {"along c": 0.46, "along a": 1.2, "along b": 1.3}, "electron_density_of_states_mass_mₑ": 0.87, "effective_density_of_conduction_states_at_300_K_per_cm3": 2e+19, "conduction_bottom_at": "zone-boundary point k = (1, 0, 0)", "distance_to_the_next_conduction_band_eV": 0.84, "hole_mass_mₑ": 1.8, "hole_masses_by_direction_mₑ": {"along a": 1.1, "along c": 2.0, "along b": 3.8}, "hole_density_of_states_mass_mₑ": 2.9, "effective_density_of_valence_states_at_300_K_per_cm3": 1.3e+20, "valence_top_at": "near k = (0, 0.67, 0)", "distance_to_the_next_valence_band_eV": 0.17}, "ground_state": {"method": "r²SCAN", "program": "dft", "energy_above_hull_meV_per_atom": 0, "magnetic_order": "none"}, "run_times": {"this_property": ["r²SCAN single point with band energies, 3 runs (12 atoms, 72 k-points): from 6 s (bands at 1 k-point) to 13 s (bands at 72 k-points) on 4 vCPUs (AMD EPYC), summing to 28 s.", "r²SCAN single point with band energies, 4 runs (12 atoms, 72 k-points): from 13 s (bands at 251 k-points) to 19 s (bands at 280 k-points) on 16 vCPUs, summing to 63 s.", "BoltzTraP2, band interpolation and Boltzmann transport (12 atoms, 4 bands, 596 irreducible k-points): 29 s on 4 vCPUs (AMD EPYC).", "Together these used 21 vCPU-minutes."]}}